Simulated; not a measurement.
{"formula": "K4Y3NpSe8", "space_group": "R-3m", "property": "orbital make-up of the electronic states", "method": {"name": "r²SCAN+rVV10, with Löwdin's projections of the states", "program": "our DFT code", "known_error": "In our tests on 61 crystals, our DFT code and VASP agreed within 0.05 eV on a centre and 1 point on a share nine times in ten, but another choice of orbitals often changes a share by 10 to 60% of itself, and typically moves a centre by 0.1 eV, or by 0.3 for an early metal's d and 0.7 for a metal's p."}, "notes": ["Our DFT code projects the states on free atoms' orbitals, made orthogonal by Löwdin's method, and our own script averages over energy, so counts and shares are approximate.", "A shell's centre is the mean energy of the middle 80% of its filled states, over all its element's atoms, and its marks are the means around their 10% and 90% points. Its count includes its share of the bonds, so a formally empty shell has one too.", "Energies are from the valence-band top, and states are counted down to −12 eV, or −17 for K 3p, Y 4d, Np 6d and Se 4p. A shell may have gaps between its marks, so its centre is a mean and needn't be a level. Weight in a distant band can pull a mark far out, and the centre too.", "In reality the 5f states of Np are much changed by spin–orbit coupling and by correlation, which are left out, so their figures are only a rough guide.", "The shares of the highest filled and the lowest empty state are means over any states that are degenerate with them. Those within 0.3 eV can differ, since a flatter band nearby can outweigh that state.", "The rest of the states lies in shells that aren't named, such as most elements' outer s, or in no orbital, as between the atoms. Most metals' empty p shells aren't projected on, so their neighbours' counts and shares take in part of that weight.", "The d shells of Y and Np are wide enough to take in part of the neighbours' states, so their weight in the filled states can be too high.", "These states are calculated without spin–orbit coupling, which would split Se 4p.", "The remaining notes are on the crystal's structure and ground state.", "A partly filled 5f shell has several states in r²SCAN, and a calculation can end in one that is up to 0.1 eV per atom above the lowest, with another gap and another ranking of the magnetic orders.", "The ground state's moments on neptunium are the spins alone, without the orbital moments that spin–orbit coupling brings. The real moments on neptunium, and their order, may be quite different, or they may vanish.", "r²SCAN puts the filled 5f levels of neptunium too high and the empty ones too low, so the real gap may be much wider than r²SCAN's.", "With spin–orbit coupling a gap in r²SCAN+rVV10 is usually too narrow, so it needn't be nearer the real one than the gap without.", "r²SCAN+rVV10 can choose the wrong magnetic order, or give one to a crystal that really has none."], "caution": "The crystal's structure or ground state is in some doubt; see the notes after the results.", "values": {"filled_shells": {"K 3p": {"electrons_per_atom": 6.0, "centre_eV": -14.24, "lower_mark_eV": -14.4, "upper_mark_eV": -13.9}, "Y 4d": {"electrons_per_atom": 1.7, "centre_eV": null, "lower_mark_eV": null, "upper_mark_eV": -2.2}, "Np 6d": {"electrons_per_atom": 1.9, "centre_eV": null, "lower_mark_eV": null, "upper_mark_eV": -2.3}, "Np 5f": {"electrons_per_atom": 4.2, "centre_eV": -0.32, "lower_mark_eV": -1.7, "upper_mark_eV": -0.1}, "Se 4p": {"electrons_per_atom": 4.9, "centre_eV": -2.66, "lower_mark_eV": -3.7, "upper_mark_eV": -1.7}}, "shares_within_0.3_eV_of_the_valence_band_top_percent": {"Np 5f": 88, "Se 4p": 9, "Y 4d": 2, "the rest": 1}, "shares_within_0.3_eV_of_the_conduction_band_bottom_percent": {"Y 4d": 57, "Np 6d": 16, "Se 4p": 8, "Np 5f": 4, "the rest": 15}, "shares_of_the_highest_filled_state_percent": {"Np 5f": 82, "Se 4p": 16, "Y 4d": 1, "the rest": 1}, "shares_of_the_lowest_empty_state_percent": {"Y 4d": 62, "Np 6d": 16, "Se 4p": 7, "the rest": 16}}, "structure": {"cell": {"a": 8.422, "c": 22.664}, "sites": [["K", "3a", 0, 0, 0], ["K", "9e", 0.5, 0, 0], ["Y", "9d", 0.5, 0, 0.5], ["Np", "3b", 0, 0, 0.5], ["Se", "6c", 0, 0, 0.2359], ["Se", "18h", 0.1637, 0.8363, 0.0968]], "relaxed_in": "r²SCAN+rVV10", "starting_structure": "a calculated one from the Alexandria database"}, "ground_state": {"method": "r²SCAN+rVV10", "program": "our DFT code", "energy_above_hull_meV_per_atom": 2, "magnetic_order": "antiferromagnetic"}, "notes_on_the_results": {"notes": ["Part of Y 4d lies far down, among the s bands, which pull its lower mark down to −11.3 eV, and can pull its centre too, which comes out at −3.64 eV, so neither is given as a value.", "Part of Np 6d lies far down, among the s bands, which pull its lower mark down to −12.7 eV, and can pull its centre too, which comes out at −4.23 eV, so neither is given as a value.", "The highest energy at which K 3p holds most of the states is −14.04 eV, and the next band begins 0.75 eV above that.", "The remaining notes are on the crystal's structure and ground state.", "The ground state's band edges weren't searched for again with spin–orbit coupling, so its gap with that may be too wide."]}, "run_times": {"this_property": ["Our DFT code, r²SCAN+rVV10 single point with density of states (32 atoms, 48 k-points, 256-point k-mesh for the density of states, spin-polarised): 11 min on 16 vCPUs (Intel Xeon)."]}}